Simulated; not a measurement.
{"film": "amorphous In–Ga–Zn oxide (In:Ga:Zn = 2:1:1)", "defect": "an oxygen vacancy", "method": "Plane-wave PAW DFT in VASP 6.6.1, with the potentials In_d, Ga_d_GW, Zn, O and H, at 450 eV, in a periodic amorphous cell of about 72 metal atoms, made self-consistent at the one k-point (¼, ¼, ¼). Each run begins with a rough one in PBEsol, which in a charged cell gives a BRMIX warning, as it starts from neutral atoms. Every run is a single point at a structure that r²SCAN relaxed in our DFT code, in a cell that a learned potential had quenched. A defect's structure is a minimum from a search about one site. It needn't be the lowest there, nor its charge the stable one. The cell has one defect for about 100 O, and a uniform background cancels any charge. Its O are matched to the perfect film's by the least movement, which also names any vacant site, and a distance from the defect is from the nearest of that site and its H. r²SCAN and LAK are meta-GGAs, and HSE06 is a screened hybrid. A quadrupole coupling, as NMR sees it, is C_Q = eQV_zz/h, where V_zz is the largest principal value in size of the electric field gradient at the nucleus, with the atoms at rest and no spin. η is that tensor's asymmetry, from 0 to 1, and near 1 the sign of C_Q means little. Q is 2.85783 for ²H, −25.58 for ¹⁷O, 772 for ¹¹⁵In, 107 for ⁷¹Ga and 122 for ⁶⁷Zn, in mb (Pyykkö, Mol. Phys. 116, 1328, 2018), the last good to 8%. The cores are frozen, so their polarisation is left out. The atoms described are any H, any hydroxyl's O, the nearest metal to any H on metal and, where electrons are trapped, the nearby metal or pair of metals whose spheres gain most s electrons in r²SCAN. Beside an H, those must also match the metals that hold the electrons in our DFT code. If that leaves no O or no metal, the most changed one is added, which is that within 4 Å whose 1s level the defect moves most, up or down. In, Ga and Zn count as bonded to O within 2.65, 2.35 and 2.5 Å, and to H within 2.45, 2.2 and 2.25, and H to O within 1.3.", "film's_making": "The film is modelled by 8 cubic, periodic and stoichiometric cells of 171 atoms, with no surface and no hydrogen of their own. A learned potential cooled each from a melt, at 10 K/ps from 1,900 to 700 K, at no pressure. r²SCAN relaxed the cells to zero pressure, though a cube keeps a shear stress of about 1 GPa, and aged them: it put a vacancy (neutral, and +2) or a proton at each O, or a hydride beside each metal atom, relaxed, undid that and relaxed again, and kept any form that was over 0.04 eV lower with no O–O or metal–metal bond. A wider search can still find lower ones. A sputtered or ALD film isn't made so, and its structure may differ.", "known_errors": "Against PySCF's r²SCAN with all electrons in 11 small molecules, the gradients at In, Ga and Zn were on average 10 to 12% too small with the usual potentials, and 2 to 4% with semicore ones, which free the next s and p shells. With either they were about 4% too small at O, and 3% too large at H. In four cells of amorphous InGaZnO₄, semicore potentials raised In's by 10%, Ga's by 9% and Zn's by 4%. No value here is corrected for that. In five defects' cells with the usual potentials, a cutoff of 600 eV or four k-points moved an element's in r²SCAN by under 1% on average. No larger cell was tried, and no second code has repeated a film.", "lab_check": "Against seven measured couplings of Zn, Ga and O in crystalline oxides and hydroxides, r²SCAN's median miss was 20%, which misses our bar of 15%, LAK's 20% and HSE06's 18%. r²SCAN's were 20 to 26% too small at three Ga, 43% at the one Zn, and up to 17% too large at three O. With semicore potentials, which we tried afterwards, its median miss was 18%. We found none at In or H, or in a film.", "series": "Quadrupole couplings: oxygen vacancies in amorphous In–Ga–Zn oxide (In:Ga:Zn = 2:1:1)", "cell": {"name": "cell 8, site 152", "atoms_with_no_defect": "In36 Ga18 Zn18 O99", "side_Å": 12.94, "film's_density_g/cm³": 6.1}, "charge": "0", "metals_about_the_vacant_site_in_the_perfect_film": "In3Zn", "atoms_within_4_Å_of_the_defect_or_described_below,_by_their_numbers_in_this_cell,_xyz_in_Å": "the vacant site: 0.00 0.00 0.00; In 20: 1.31 -1.23 -0.26; Zn 61: -1.64 1.02 -0.91; O 154: -0.52 2.06 0.31; In 33: 0.32 1.04 1.97; In 19: 1.36 1.57 -0.95; O 108: 2.20 -0.35 1.65; O 159: -0.22 1.75 -2.33; O 139: -1.94 -2.31 0.14; O 167: -1.96 -0.42 -2.29; O 157: -1.81 0.35 2.43; O 113: 0.17 -2.69 -1.51; O 153: 2.12 2.10 1.18; O 132: 1.03 -2.84 1.11; Ga 41: -1.64 -2.19 -1.78; Ga 44: -0.77 -3.13 1.33; Zn 60: -0.38 0.31 -3.54; O 165: -3.37 1.57 -0.27; O 73: 0.57 0.03 3.79; O 133: 3.36 1.05 -1.73; In 22: 1.72 -1.93 2.96; O 92: 2.98 -2.44 -0.88", "nuclei": [{"nucleus": "¹⁷O of atom 154", "is": "the most changed O within 4 Å", "neighbours_(and_how_many_O_each_metal_has)": "Zn at 1.96 Å (4 O), In at 2.12 Å (6 O), In at 2.22 Å (6 O), In at 2.32 Å (5 O)", "from_the_defect_Å": 2.15, "in_the_perfect_film": "In at 2.04 Å (6 O), Zn at 2.09 Å (5 O), In at 2.23 Å (6 O), In at 2.26 Å (7 O)", "moved_from_there_Å": 0.39, "in_the_perfect_film_in_r²SCAN": {"C_Q_MHz": -3.54, "η": 0.07}, "C_Q_MHz": {"r²SCAN": -2.69, "LAK": -2.59, "HSE06": -2.78}, "η": {"r²SCAN": 0.75, "LAK": 0.7, "HSE06": 0.78}}, {"nucleus": "¹¹⁵In of atom 20", "is": "a metal with a share of the trapped electrons", "neighbours": "O at 2.13, 2.16, 2.24 and 2.28 Å; nearest metal Zn at 2.85 Å", "from_the_defect_Å": 1.81, "in_the_perfect_film": "O at 2.07, 2.15, 2.15, 2.17, 2.20 and 2.23 Å; nearest metal Zn at 2.86 Å", "moved_from_there_Å": 0.28, "s_electrons_gained_in_r²SCAN": 0.17, "in_the_perfect_film_in_r²SCAN": {"C_Q_MHz": -150, "η": 0.74}, "C_Q_MHz": {"r²SCAN": -339, "LAK": -357, "HSE06": -360}, "η": {"r²SCAN": 0.44, "LAK": 0.41, "HSE06": 0.43}}, {"nucleus": "¹¹⁵In of atom 19", "is": "a metal with a share of the trapped electrons", "neighbours": "O at 2.10, 2.10, 2.21, 2.32 and 2.33 Å; nearest metal In at 2.89 Å", "from_the_defect_Å": 2.29, "in_the_perfect_film": "O at 2.08, 2.08, 2.12, 2.23, 2.24 and 2.28 Å; nearest metal Zn at 2.94 Å", "moved_from_there_Å": 0.27, "s_electrons_gained_in_r²SCAN": 0.06, "in_the_perfect_film_in_r²SCAN": {"C_Q_MHz": 106, "η": 0.62}, "C_Q_MHz": {"r²SCAN": 194, "LAK": 199, "HSE06": 205}, "η": {"r²SCAN": 0.72, "LAK": 0.8, "HSE06": 0.74}}], "other_atoms_within_4_Å": {"columns": "the atom (and its neighbours), its distance from the defect in Å, C_Q in MHz in the perfect film in r²SCAN, the same here in r²SCAN, LAK and HSE06, and η here in r²SCAN", "rows": ["Zn 61 (4 O, was 5 O) 2.14 29.7 42.2 43.0 42.3 0.07", "In 33 (6 O, was 7 O) 2.25 -166 225 222 239 0.95", "O 108 (In3Ga) 2.77 -3.90 -2.97 -2.90 -3.11 0.73", "O 159 (InGaZn2) 2.92 3.43 2.63 -2.51 2.72 0.99", "O 139 (InGa2) 3.02 5.75 -4.98 -4.78 -5.13 0.94", "O 167 (InGaZn2) 3.04 3.88 4.44 4.29 4.56 0.44", "O 157 (In2Zn2) 3.05 2.34 -2.19 -2.01 -2.37 0.98", "O 113 (InGaZn2) 3.09 4.00 3.99 3.81 4.08 0.33", "O 153 (In3Ga) 3.21 1.91 1.45 1.33 -1.59 1.00", "O 132 (In3Ga) 3.22 -2.05 -1.62 -1.58 -1.66 0.53", "Ga 41 (4 O) 3.26 -16.3 15.7 15.9 16.2 0.90", "Ga 44 (4 O) 3.49 17.9 17.7 17.8 18.4 0.20", "Zn 60 (5 O, was 4 O) 3.57 -30.2 -28.9 -29.2 -30.1 0.48", "O 165 (InGaZn) 3.72 5.11 4.84 4.51 5.08 0.88", "O 73 (In2GaZn) 3.83 -3.15 -2.79 -2.62 -2.93 0.79", "O 133 (In2GaZn, was In3) 3.93 4.81 2.62 2.45 2.76 0.55", "In 22 (7 O) 3.93 -255 243 241 256 0.93", "O 92 (In3Zn) 3.95 -2.05 -3.00 -2.82 -3.16 0.76"]}, "run_times": ["r²SCAN ground state, with core levels and field gradients, in VASP, 2 runs (170 to 171 atoms): 668 to 1,074 s each on 16 vCPUs (AMD EPYC, Intel Xeon).", "LAK ground state, with core levels and field gradients, in VASP (170 atoms): 538 s on 16 vCPUs (AMD EPYC).", "HSE06 ground state, with core levels and field gradients, in VASP (170 atoms): 4,177 s on 16 vCPUs (AMD EPYC)."]}